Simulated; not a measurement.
{"material": "amorphous C₇₅B₂₅ at 3.028 g/cm³", "nominal_atomic_percent": {"B": 25.0, "C": 75.0}, "how_its_cells_were_made": "Learned potentials (NEPs) cooled 6 melts of about 100 atoms (starting temperature 4900 to 5100 K) at 11 to 180 K/ps, at the stated density. Of several coolings of each, the amorphous one of lowest energy was annealed by the learned potential PET-MAD. The amorphous ones were 6 from NEP89. VASP, in r²SCAN+rVV10 without spin, then relaxed each glass's atoms at 0 K. Springs hindered gas molecules from forming while it was hot. The density is an input. So fast a quench leaves far more dangling bonds than a real film has, and the composition may really crystallise or unmix.", "cell": "Number 3 of 6. One cell's values scatter about the glass's.", "atoms_in_the_cell": {"B": 24, "C": 73}, "structure": {"method": "A learned potential's quench, last relaxed in r²SCAN+rVV10 by our DFT code.", "cubic_cell_side_angstrom": 8.541, "positions_angstrom": {"B": [[5.43, 4.72, 2.04], [5.27, 6.47, 7.35], [1.46, 1.39, 1.9], [2.24, 3.45, 5.52], [7.71, 2.48, 5.12], [3.39, 4.27, 1.31], [0.49, 2.85, 3.48], [0.83, 7.63, 3.64], [1.1, 5.96, 1.62], [7.55, 5.71, 3.13], [2.81, 7.35, 3.32], [7.65, 3.85, 2.28], [5.96, 2.77, 0.46], [7.07, 5.35, 0.53], [2.89, 7.73, 1.45], [0.36, 6.33, 5.0], [7.06, 1.52, 7.94], [1.33, 1.14, 7.67], [5.08, 1.8, 5.02], [6.71, 1.67, 2.91], [6.22, 1.16, 0.96], [5.07, 4.23, 3.9], [2.08, 3.18, 8.27], [7.04, 7.87, 2.31]], "C": [[2.68, 1.79, 8.3], [3.78, 0.49, 1.67], [3.79, 6.55, 7.98], [6.5, 4.03, 1.17], [2.29, 5.67, 6.36], [0.29, 4.87, 2.45], [0.56, 3.17, 8.09], [4.94, 2.74, 7.86], [3.98, 5.53, 1.87], [3.37, 0.15, 3.98], [1.55, 0.95, 6.16], [0.14, 4.18, 7.09], [2.47, 1.92, 5.49], [5.02, 7.91, 5.76], [3.41, 2.9, 1.97], [4.15, 3.86, 7.49], [4.96, 0.28, 0.75], [2.61, 5.67, 7.84], [0.11, 6.54, 7.73], [7.88, 7.66, 8.37], [0.45, 4.8, 4.99], [3.49, 5.17, 5.6], [4.09, 6.67, 0.95], [7.13, 7.49, 4.95], [1.96, 7.77, 0.2], [4.51, 0.39, 3.0], [5.27, 6.64, 3.58], [1.25, 1.52, 3.39], [7.86, 5.32, 7.75], [4.32, 4.25, 6.2], [2.51, 8.16, 6.24], [5.27, 1.59, 3.47], [2.89, 1.65, 1.29], [7.04, 8.48, 7.35], [1.62, 7.13, 2.44], [2.53, 4.03, 4.03], [1.69, 6.99, 5.88], [5.55, 8.06, 7.12], [7.87, 8.27, 6.04], [1.42, 6.34, 0.04], [6.61, 4.59, 5.99], [3.66, 5.04, 4.16], [0.05, 0.94, 5.4], [3.84, 6.18, 3.29], [3.97, 1.56, 7.47], [3.13, 7.9, 7.68], [8.4, 2.07, 8.5], [0.31, 7.09, 6.37], [7.94, 3.95, 5.75], [7.56, 2.78, 3.42], [6.23, 2.45, 5.72], [0.63, 0.51, 4.16], [4.57, 2.88, 3.09], [0.65, 0.05, 0.11], [3.07, 4.34, 8.29], [3.84, 1.49, 5.94], [2.6, 1.55, 4.02], [4.45, 0.23, 7.9], [7.44, 0.77, 1.82], [3.15, 2.82, 3.42], [1.06, 4.27, 3.71], [1.34, 4.53, 6.18], [3.73, 0.0, 5.44], [0.18, 1.14, 1.11], [5.51, 7.77, 2.68], [6.13, 2.36, 7.1], [6.96, 6.95, 0.94], [6.06, 5.41, 3.25], [5.49, 3.86, 5.37], [5.36, 7.45, 1.21], [5.76, 7.23, 4.86], [6.5, 5.46, 7.02], [7.94, 7.03, 3.85]]}}, "density": {"method": "It's an input.", "g_per_cm3": 3.03}, "pressure": {"method": "The static pressure at that density, in r²SCAN+rVV10 by our DFT code.", "known_error": "It was within 1.5 GPa of VASP's in 19 films. It depends on the quench, and isn't a prediction of a deposited film's stress.", "caution": "Some of these results are doubtful; see the notes after them.", "gpa": 19.7, "notes_on_the_results": {"caution": ["At this density the quenched network is strongly compressed, so the values below aren't those of a film that is free of stress."]}}, "thermal_conductivity": {"method": "Calculated by the harmonic theory of Allen and Feldman, in r²SCAN+rVV10 without spin, by our plane-wave PAW DFT code. That relaxed the cell's atoms again at its volume, to 0.003 eV/Å, and found its force constants by perturbation theory, at 500 eV and the k-point (¼, ¼, ¼). They were interpolated to 4×4×4 wavevectors, with the long-ranged forces of the Born charges. A mode's diffusivity sums its couplings to the others by the heat flux, and we gave that sum's delta function a Gaussian's standard deviation of 2.9 meV, which is four spacings of the lower half of the modes. The modes have Bose–Einstein statistics, and the structure is frozen at every temperature. Anharmonicity, the long free paths of sound waves, any electrons' heat and a film's interfaces are left out.", "known_error": "It failed its check, and can read far too low. For 17 films of silicon nitride, silicon and carbon at room temperature, it gave a median 0.7 of the measured value, and 0.4 to 1.0 for eight in ten. It told them apart no better than one constant does. Hydrogenated silicon came out at a third of the measured value, and a bulk diamond-like carbon at under a tenth. Three carbon films read 0.8 to 1.5 at room temperature, and 0.4 to 0.9 at 100 K.", "cautions": ["Some of these results are doubtful; see the notes after them."], "at_300_k_w_per_m_k": 2.07, "along_x_y_and_z_at_300_k_w_per_m_k": [2.17, 2.08, 1.97], "by_temperature_w_per_m_k": {"100 K": 0.429, "150 K": 0.854, "200 K": 1.3, "250 K": 1.72, "300 K": 2.07, "400 K": 2.61, "500 K": 2.96, "600 K": 3.2}, "notes_on_the_results": {"cautions": ["In this cell, halving or doubling the Gaussian changes the value at 300 K by 11%.", "In this cell, halving or doubling the Gaussian changes the value at 100 K by 40%."]}}, "dielectric_response": {"method": "Perturbation theory in r²SCAN+rVV10 by our DFT code, on a shifted 2×2×2 mesh, with the ions' part from the harmonic modes at Γ. One soft mode can dominate that part in a cell.", "known_error": "These weren't checked against measurements, and defect levels in a quenched cell's gap can inflate them. In 16 cells the electronic constant was a median 7% above that of a method in VASP, and the static one 11%. In this cell, the program warned that the k-points may be too few for this response.", "electronic_dielectric_constant": 12.0, "static_dielectric_constant": 16.3, "mean_born_charges_e": {"B": 1.36, "C": -0.45}}, "run_times": ["r²SCAN+rVV10 relaxation, perturbation theory with a field and Allen–Feldman sums in our DFT code (97 atoms): 290 s on 16 vCPUs (AMD EPYC)."]}